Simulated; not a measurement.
{"formula": "LaAuO3", "space_group": "P2_1/m", "property": "spin–orbit splittings at the band edges", "method": {"name": "r²SCAN with spin–orbit coupling", "program": "dft", "known_error": "In our tests on 11 semiconductors with no atom heavier than tellurium, r²SCAN's split-off energies were typically 5% under the measured ones (in Carrier and Wei, arXiv:cond-mat/0403409), while its gaps are usually too narrow, and its spin splittings have had only one test against measurement (Sakano et al., arXiv:1205.3005)."}, "notes": ["The bands, and so the gap, were made self-consistent with spin–orbit coupling, with no atom moved.", "The crystal has an inversion, which with time reversal keeps every level twofold, so no band's spins are split.", "Coordinates of k are in the reciprocal axes of the conventional cell.", "The remaining notes are on the crystal's structure and ground state.", "In our tests on compounds of Rh, Ir, Pd, Pt or Au with oxygen or a halogen, the gap in r²SCAN was typically 30 to 50% narrower than HSE06's, which may itself be too wide."], "caution": "The crystal's structure or ground state is in some doubt; see the notes after the results.", "structure": {"cell": {"a": 3.97, "b": 6.596, "c": 6.485, "beta": 111.81}, "sites": [["La", "2e", 0.2997, 0.25, 0.5899], ["Au", "2a", 0, 0, 0], ["O", "2e", 0.709, 0.25, -0.0037], ["O", "4f", 0.1437, 0.5271, 0.3287]], "relaxed_in": "r²SCAN", "starting_structure": "a calculated one from the Alexandria database"}, "values": {"r²SCAN_gap_without_the_coupling_eV": 2.04, "r²SCAN_gap_with_the_coupling_eV": 2.05, "valence_top_at": "zone-boundary point k = (0.5, 0, −0.5)", "conduction_bottom_at": "near k = (0.19, 0, 0.15)", "valence_spin_splitting_meV": 0, "valence_spin_splitting_coefficient_α_eV_Å": 0, "conduction_spin_splitting_meV": 0, "conduction_spin_splitting_coefficient_α_eV_Å": 0}, "ground_state": {"method": "r²SCAN", "program": "dft", "energy_above_hull_meV_per_atom": 26, "magnetic_order": "none"}, "notes_on_the_results": {"notes": ["Without the coupling, neither edge is a threefold level that lies clear of the other bands, so no split-off energy is given.", "The remaining notes are on the crystal's structure and ground state.", "The crystal's relaxation moved far from the starting structure.", "The crystal lies 26 meV per atom above another structure of this formula, a measured one (COD 1510212) in space group Pbcm."]}, "run_times": {"this_property": ["r²SCAN+SOC single point with band energies (10 atoms, 60 k-points, with a search for the band edges over many further k-points): 9 s on 16 vCPUs (AMD EPYC)."]}}